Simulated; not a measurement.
{"formula": "Rb2H7P3O9", "space_group": "P-1", "property": "orbital make-up of the electronic states", "method": {"name": "r²SCAN, with Löwdin's projections of the states", "program": "our DFT code", "known_error": "In our tests on 61 crystals, our DFT code and VASP agreed within 0.05 eV on a centre and 1 point on a share nine times in ten, but another choice of orbitals often changes a share by 10 to 60% of itself, and typically moves a centre by 0.1 eV, or by 0.3 for an early metal's d and 0.7 for a metal's p."}, "notes": ["Our DFT code projects the states on free atoms' orbitals, made orthogonal by Löwdin's method, and our own script averages over energy, so counts and shares are approximate.", "A shell's centre is the mean energy of the middle 80% of its filled states, over all its element's atoms, and its marks are the means around their 10% and 90% points. Its count includes its share of the bonds, so a formally empty shell has one too.", "What a shell has below the lowest energy that is counted, as in the 2s bands of N, O and F, is left out, so its count can be short.", "Energies are from the valence-band top, and states are counted down to −12 eV, or −17 for Rb 4p. A shell may have gaps between its marks, so its centre is a mean and needn't be a level. Weight in a distant band can pull a mark far out, and the centre too.", "The shares of the highest filled and the lowest empty state are means over any states that are degenerate with them. Those within 0.3 eV can differ, since a flatter band nearby can outweigh that state.", "These states are calculated without spin–orbit coupling, which would split Rb 4p.", "The remaining notes are on the crystal's structure and ground state.", "The gap in r²SCAN is typically 20 to 30% too narrow, by our tests."], "caution": "Some of these results are doubtful; see the notes after them.", "structure": {"cell": {"a": 7.783, "b": 8.731, "c": 9.32, "alpha": 79.57, "beta": 67.25, "gamma": 88.53}, "sites": [["Rb", "2i", 0.0921, 0.0772, 0.1504], ["Rb", "2i", 0.1951, 0.5935, 0.0966], ["H", "2i", 0.148, 0.5952, 0.5001], ["H", "2i", 0.2466, 0.9119, 0.4248], ["H", "2i", 0.1978, 0.2552, 0.6353], ["H", "2i", 0.347, 0.2856, 0.2635], ["H", "2i", 0.4264, 0.5065, 0.664], ["H", "2i", 0.4296, 0.9068, 0.622], ["H", "2i", 0.4568, 0.8265, 0.2208], ["P", "2i", 0.0306, 0.7217, 0.512], ["P", "2i", 0.3525, 0.359, 0.7527], ["P", "2i", 0.4448, 0.8955, 0.7684], ["O", "2i", 0.0044, 0.2414, 0.6389], ["O", "2i", 0.1347, 0.3172, 0.3333], ["O", "2i", 0.1472, 0.8595, 0.5268], ["O", "2i", 0.1799, 0.3721, 0.893], ["O", "2i", 0.2577, 0.9048, 0.8961], ["O", "2i", 0.3289, 0.2612, 0.6363], ["O", "2i", 0.4027, 0.9849, 0.2536], ["O", "2i", 0.4831, 0.2738, 0.1993], ["O", "2i", 0.4823, 0.7126, 0.206]], "relaxed_in": "r²SCAN", "starting_structure": "a measured one from the Crystallography Open Database"}, "values": {"filled_shells": {"Rb 4p": {"electrons_per_atom": 6.0, "centre_eV": -7.66, "lower_mark_eV": -7.8, "upper_mark_eV": -7.4}, "H 1s": {"electrons_per_atom": 0.7, "centre_eV": -4.51, "lower_mark_eV": -8.7, "upper_mark_eV": -0.3}, "P 3p": {"electrons_per_atom": 1.5, "centre_eV": -4.79, "lower_mark_eV": -7.3, "upper_mark_eV": -2.3}, "O 2p": {"electrons_per_atom": 5.0, "centre_eV": -2.2, "lower_mark_eV": -6.7, "upper_mark_eV": -0.3}}, "shares_within_0.3_eV_of_the_valence_band_top_percent": {"O 2p": 89, "H 1s": 6, "P 3p": 1, "the rest": 3}, "shares_within_0.3_eV_of_the_conduction_band_bottom_percent": {"P 3p": 17, "H 1s": 10, "O 2p": 8, "the rest": 66}, "shares_of_the_highest_filled_state_percent": {"O 2p": 96, "P 3p": 1, "the rest": 2}, "shares_of_the_lowest_empty_state_percent": {"P 3p": 7, "H 1s": 5, "O 2p": 4, "the rest": 84}}, "ground_state": {"method": "r²SCAN", "program": "our DFT code", "energy_above_hull_meV_per_atom": 19, "magnetic_order": "none"}, "notes_on_the_results": {"notes": ["The highest energy at which Rb 4p holds most of the states is −7.50 eV, and the next band begins 0.30 eV above that.", "The rest of the states lies in shells that aren't named, such as most elements' outer s, or in no orbital, as between the atoms. At the conduction-band bottom it is so large that the named shells are a poor description. Most metals' empty p shells aren't projected on, so their neighbours' counts and shares take in part of that weight."]}, "run_times": {"this_property": ["Our DFT code, r²SCAN single point with density of states (42 atoms, 36 k-points, 392-point k-mesh for the density of states): 2.5 min on 16 vCPUs (AMD EPYC)."]}}